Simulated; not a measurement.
{"formula": "Tl2MgBrCl3", "space_group": "Immm", "property": "orbital make-up of the electronic states", "method": {"name": "r²SCAN+rVV10, with Löwdin's projections of the states", "program": "our DFT code", "known_error": "In our tests on 61 crystals, our DFT code and VASP agreed within 0.05 eV on a centre and 1 point on a share nine times in ten, but another choice of orbitals often changes a share by 10 to 60% of itself, and typically moves a centre by 0.1 eV, or by 0.3 for an early metal's d and 0.7 for a metal's p."}, "notes": ["Our DFT code projects the states on free atoms' orbitals, made orthogonal by Löwdin's method, and our own script averages over energy, so counts and shares are approximate.", "A shell's centre is the mean energy of the middle 80% of its filled states, over all its element's atoms, and its marks are the means around their 10% and 90% points. Its count includes its share of the bonds, so a formally empty shell has one too.", "Energies are from the valence-band top, and states are counted down to −17 eV. A shell may have gaps between its marks, so its centre is a mean and needn't be a level. Weight in a distant band can pull a mark far out, and the centre too.", "The shares of the highest filled and the lowest empty state are means over any states that are degenerate with them. Those within 0.3 eV can differ, since a flatter band nearby can outweigh that state.", "The rest of the states lies in shells that aren't named, such as most elements' outer s, or in no orbital, as between the atoms. Most metals' empty p shells aren't projected on, so their neighbours' counts and shares take in part of that weight.", "These states are calculated without spin–orbit coupling, which would split Br 4p and Tl 6p.", "The remaining notes are on the crystal's structure and ground state.", "Without spin–orbit coupling, the gap in r²SCAN+rVV10 of a halide of Tl or Pb is typically about 10% too narrow.", "With spin–orbit coupling a gap in r²SCAN+rVV10 is usually too narrow, so it needn't be nearer the real one than the gap without."], "values": {"filled_shells": {"Tl 6s": {"electrons_per_atom": 2.0, "centre_eV": -3.26, "lower_mark_eV": -4.5, "upper_mark_eV": -0.6}, "Tl 6p": {"electrons_per_atom": 0.7, "centre_eV": null, "lower_mark_eV": null, "upper_mark_eV": -1.2}, "Br 4p": {"electrons_per_atom": 5.5, "centre_eV": -2.01, "lower_mark_eV": -4.2, "upper_mark_eV": -0.6}, "Cl 3p": {"electrons_per_atom": 5.6, "centre_eV": -1.8, "lower_mark_eV": -3.8, "upper_mark_eV": -0.8}}, "shares_within_0.3_eV_of_the_valence_band_top_percent": {"Cl 3p": 40, "Br 4p": 34, "Tl 6s": 24, "Tl 6p": 1, "the rest": 1}, "shares_within_0.3_eV_of_the_conduction_band_bottom_percent": {"Tl 6p": 84, "Cl 3p": 3, "Tl 6s": 1, "Br 4p": 1, "the rest": 12}, "shares_of_the_highest_filled_state_percent": {"Cl 3p": 43, "Br 4p": 34, "Tl 6s": 23, "Tl 6p": 1, "the rest": 1}, "shares_of_the_lowest_empty_state_percent": {"Tl 6p": 87, "Cl 3p": 2, "the rest": 10}}, "structure": {"cell": {"a": 4.898, "b": 5.207, "c": 15.758}, "sites": [["Tl", "4i", 0, 0, 0.3545], ["Mg", "2a", 0, 0, 0], ["Br", "2d", 0.5, 0, 0.5], ["Cl", "2b", 0, 0.5, 0.5], ["Cl", "4i", 0, 0, 0.1581]], "relaxed_in": "r²SCAN+rVV10", "starting_structure": "a calculated one from the Alexandria database"}, "ground_state": {"method": "r²SCAN+rVV10", "program": "our DFT code", "energy_above_hull_meV_per_atom": 73, "magnetic_order": "none"}, "notes_on_the_results": {"notes": ["Part of Tl 6p lies far down, among the s bands, which pull its lower mark down to −14.2 eV, and can pull its centre too, which comes out at −4.51 eV, so neither is given as a value."]}, "run_times": {"this_property": ["Our DFT code, r²SCAN+rVV10 single point with density of states (7 atoms, 6×6×6 k-mesh, 12×12×12 k-mesh for the density of states): 28 s on 16 vCPUs (Intel Xeon)."]}}